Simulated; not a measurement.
{"formula": "Ti2ZnGa3", "space_group": "Cmmm", "property": "surface energy and work function", "of": {"face": "(0 1 0)", "termination": "Ga, with Ti at 0.18 Å beneath it as cut"}, "method": {"name": "r²SCAN on a slab", "program": "dft", "known_error": "In our r²SCAN tests, work functions were 0.2 eV too low on average and up to 0.7 (37 faces of 16 crystals), and five elements' mean surface energies within 21% of measurement; compounds' are untested."}, "notes": ["The surface stress is rough: in our test on one face of a metal, it went from 0.8 to 1.9 N/m with the mesh and the thickness.", "The cut breaks 26.6 Ti–Ga (2.85 Å), 13.3 Ga–Ga (2.66 Å) and 13.3 Ti–Ti (2.93 Å) bonds per nm², for the two new faces together.", "The slab is bare and stoichiometric. A learned potential (PET-OMat) chose its cut and starting positions, from which r²SCAN relaxed it. A reconstruction may have been missed, and no other thickness was tried."], "structure": {"cell": {"a": 3.792, "b": 12.101, "c": 3.967}, "sites": [["Ti", "4i", 0, 0.3421, 0], ["Zn", "2c", 0.5, 0, 0.5], ["Ga", "2a", 0, 0, 0], ["Ga", "4j", 0, 0.1731, 0.5]], "relaxed_in": "r²SCAN", "starting_structure": "a calculated one from the Alexandria database", "slab": {"atoms": 18, "thickness_A": 18.2, "surface_cell": {"a": 3.79, "b": 3.97, "gamma": 90.0}}}, "values": {"surface_energy_J_per_m2": 1.51, "work_function_eV": 4.19, "tensile_surface_stress_averaged_over_directions_N_per_m": 2.8, "outer_atoms_move_out_from_slab_middle_A": {"Ga": 0.05}}, "ground_state": {"method": "r²SCAN", "program": "dft", "energy_above_hull_meV_per_atom": 0, "magnetic_order": "none"}, "run_times": {"this_property": ["The learned potential PET-OMat, first guess at the structure, which DFT may not use (6 atoms): 12 s on 4 vCPUs (AMD EPYC).", "The learned potential PET-OMat, screening and relaxations of candidate slabs, 3 runs (at most 112 atoms): from 24 s (1 face) to 2.9 min (14 faces) on 16 vCPUs, summing to 3.9 min.", "r²SCAN relaxation in a fixed cell (30 atoms, 35 k-points, cell with vacuum, 5 steps): 4 s on one H100 GPU.", "r²SCAN relaxation in a fixed cell, 3 runs (cell with vacuum): from 15 s (18 atoms, 100 k-points, 4 steps) to 47 s (24 atoms, 60 k-points, 5 steps) on 16 vCPUs (AMD EPYC), summing to 1.7 min.", "r²SCAN single point, 3 runs: from 25 s (6 atoms, 2,310 k-points) to 2.1 min (30 atoms, 80 k-points, cell with vacuum) on 4 vCPUs, summing to 4.0 min.", "r²SCAN single point, 5 runs: from 15 s (6 atoms, 2,295 k-points) to 58 s (24 atoms, 135 k-points, cell with vacuum) on 16 vCPUs (AMD EPYC), summing to 2.6 min.", "Together these used 2.5 vCPU-hours and 4 s of an H100.", "These runs were for 4 cuts of its faces together."]}}